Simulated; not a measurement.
{"formula": "C22H14O", "space_group": "P-1", "property": "spin–orbit splittings at the band edges", "method": {"name": "r²SCAN with spin–orbit coupling", "program": "dft", "known_error": "In our tests on 11 semiconductors with no atom heavier than tellurium, r²SCAN's split-off energies were typically 5% under the measured ones (in Carrier and Wei, arXiv:cond-mat/0403409), while its gaps are usually too narrow, and its spin splittings have had only one test against measurement (Sakano et al., arXiv:1205.3005)."}, "notes": ["The bands, and so the gap, were made self-consistent with spin–orbit coupling, with no atom moved.", "The crystal has an inversion, which with time reversal keeps every level twofold, so no band's spins are split.", "Coordinates of k are in the reciprocal axes of the conventional cell.", "The remaining notes are on the crystal's structure and ground state.", "In a crystal of molecules, the gap in r²SCAN+rVV10 was typically 35 to 45% narrower than by G₀W₀ in our tests."], "values": {"r²SCAN_gap_without_the_coupling_eV": 2.61, "r²SCAN_gap_with_the_coupling_eV": 2.61, "valence_top_at": "zone-boundary point k = (0, 0.5, −0.5)", "conduction_bottom_at": "Γ", "valence_spin_splitting_meV": 0, "valence_spin_splitting_coefficient_α_eV_Å": 0, "conduction_spin_splitting_meV": 0, "conduction_spin_splitting_coefficient_α_eV_Å": 0}, "structure": {"cell": {"a": 8.908, "b": 10.048, "c": 10.231, "alpha": 102.53, "beta": 109.86, "gamma": 114.15}, "sites": [["C", "2i", 0.0099, 0.3991, 0.3423], ["C", "2i", -0.0001, 0.8711, 0.6156], ["C", "2i", 0.0147, 0.5331, 0.3172], ["C", "2i", 0.1484, 0.4679, 0.7314], ["C", "2i", 0.1379, 0.8848, 0.1569], ["C", "2i", 0.1702, 0.2608, 0.4167], ["C", "2i", 0.1608, 0.8664, 0.6633], ["C", "2i", 0.1743, 0.3926, 0.3968], ["C", "2i", 0.1628, 0.733, 0.6864], ["C", "2i", 0.1707, 0.9179, 0.0407], ["C", "2i", 0.284, 0.4911, 0.1277], ["C", "2i", 0.2812, 0.974, 0.3075], ["C", "2i", 0.3214, 0.5955, 0.7603], ["C", "2i", 0.3305, 0.7295, 0.7389], ["C", "2i", 0.345, 0.0414, 0.0758], ["C", "2i", 0.3481, 0.3899, 0.7969], ["C", "2i", 0.3596, 0.3977, 0.1586], ["C", "2i", 0.3917, 0.642, 0.1335], ["C", "2i", 0.4206, 0.2962, 0.8287], ["C", "2i", 0.4555, 0.0979, 0.3425], ["C", "2i", 0.4522, 0.5421, 0.8025], ["C", "2i", 0.4886, 0.1344, 0.227], ["H", "2i", 0.0031, 0.9763, 0.6027], ["H", "2i", 0.0018, 0.7905, 0.1311], ["H", "2i", 0.061, 0.8485, 0.9225], ["H", "2i", 0.1438, 0.6331, 0.3378], ["H", "2i", 0.1383, 0.4461, 0.0984], ["H", "2i", 0.2974, 0.2576, 0.4571], ["H", "2i", 0.2906, 0.9664, 0.6849], ["H", "2i", 0.2558, 0.9488, 0.3984], ["H", "2i", 0.3049, 0.4945, 0.4217], ["H", "2i", 0.2741, 0.2808, 0.1532], ["H", "2i", 0.3283, 0.7114, 0.1071], ["H", "2i", 0.3342, 0.1814, 0.826], ["H", "2i", 0.371, 0.0671, -0.0146], ["H", "2i", 0.4341, 0.8312, 0.5396], ["O", "2i", 0.1652, 0.3445, 0.7549]], "relaxed_in": "r²SCAN+rVV10", "starting_structure": "a measured one from the Crystallography Open Database"}, "ground_state": {"method": "r²SCAN+rVV10", "program": "dft", "energy_above_hull_meV_per_atom": 179, "magnetic_order": "none"}, "notes_on_the_results": {"notes": ["Without the coupling, neither edge is a threefold level that lies clear of the other bands, so no split-off energy is given.", "The remaining notes are on the crystal's structure and ground state.", "Its volume ends 6% smaller than in the measured structure from which it began. The calculation leaves out thermal and zero-point expansion."]}, "run_times": {"this_property": ["r²SCAN single point, 2 runs (74 atoms): 18 s (18 k-points) and 44 s (64 k-points) on 16 vCPUs (Intel Xeon).", "r²SCAN single point with band energies, 3 runs (74 atoms, 18 k-points): from 14 s (bands at 15 k-points) to 46 s (bands at 68 k-points) on 16 vCPUs (Intel Xeon), summing to 79 s.", "r²SCAN+SOC single point with band energies (74 atoms, 18 k-points, with a search for the band edges over many further k-points): 45 s on 16 vCPUs (Intel Xeon).", "Together these used 50 vCPU-minutes."]}}